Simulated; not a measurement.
{"step": "SiI3CH3* → CH3* + SiI3*", "face": "TaSi₂(10-12)", "about": "Part of a network of reactions for the thermal atomic layer deposition of TaSi2 on itself. The slab was cut from the crystal at rev-vdW-DF2's lattice (a = 4.800, c = 6.586 Å), and is 7.6 Å thick, with its lowest 52% of atoms held and Si outermost. In rev-vdW-DF2 it had the lowest surface energy of 24 endings of 6 low-index faces that aren't polar, each in its smallest cell, at chemical potentials midway between those of the film's equilibria with its two neighbouring solids. In rev-vdW-DF2's tests of this slab with Cl, CO and an adatom, a finer k-mesh than the energies' moved an energy of adsorption by up to 0.009 eV (0.6%), a wider cell (where the site was the same) by 0.01 eV (0.7%), and more held layers by 0.06 eV (3.8%), where the percentages are of those energies' mean size.", "method": "Plane-wave PAW DFT in our DFT code. rev-vdW-DF2 made the structures and vibrations, from starts that learned potentials proposed, and r²SCAN+rVV10, optB88-vdW and RPBE are single points on those structures. optB88-vdW is close kin to rev-vdW-DF2, so their agreement shows little, and RPBE has no dispersion, so it binds large fragments too weakly. A star marks what is adsorbed. Each fragment is alone in its cell on a clean face, where a film that grows is crowded and rough. Energies are electronic, with no zero-point energy unless they say so. The slab is Ta27Si60, with its lowest 45 atoms held, in a cell of 1.53 nm² by 27.5 Å, with a dipole correction. Its k-mesh is 2×2 shifted for structures and 3×3 shifted for energies, which are extrapolated from a Gaussian smearing of 0.2 eV. Each energy had a search for lower electronic states. rev-vdW-DF2's also tested for a magnet, and the other methods have spin only where it found one. Reactants and products are each at their lowest found, and apart, from runs that aren't among those timed here. For a metal complex that any cycle doses, a whole silane, H2, O2, O3 and N2O, that is only among the forms in which it lands from the gas.", "search": "The learned potential PET-MAD began 36 scans and 80 guesses with the bonds half made, and refined the lowest. Another learned potential climbed from 32 copies of the lowest tops.", "known_errors": ["Against 9 binding energies of H, O and small molecules on Ru, Rh and Ir, derived from measurements, the mean absolute error was 0.33 eV (29% of the mean size) in rev-vdW-DF2, 0.49 (43%) in r²SCAN+rVV10, 0.33 (29%) in optB88-vdW and 0.29 (25%) in RPBE. In rev-vdW-DF2, all of them were too strong. RPBE's error is mostly that of NH₃ and two alkanes, which it binds too weakly or not at all. In rev-vdW-DF2, 7 differences between them of over 0.2 eV (0.61 on average) were 25% off, and 100% had the right sign. So rev-vdW-DF2 missed our pass mark (0.2 eV and 25%, with differences under 50% off and 85% right in sign). Trends between faces are barely tested. No measured case had a halogen, a precursor or a large ligand, or was on Mo or a compound.", "A random 162 steps were searched again on PET-MAD alone, about three times as hard and from another seed. In rev-vdW-DF2 its top was over 0.1 eV lower (about 14% of a typical barrier) in 24, and that much higher in 11. Only 10 of the lower ones were converged saddles that lead to the products, and those were at most 0.5 eV lower.", "As a test of the program alone, VASP made r²SCAN+rVV10 single points on the same structures for 1099 steps of smaller fragments without spin. Its barriers differed from our DFT code's by a mean 0.004 eV (0.6% of their mean size), and by at most 0.03."], "outcome": "Its barrier is unknown, which doesn't show that the step is slow. DFT converged no saddle on the lowest proposed path, and gave no sound estimate of its top.", "reaction_energy_eV": {"rev-vdW-DF2": -0.91, "r²SCAN+rVV10": -0.91, "optB88-vdW": -0.79, "RPBE": -0.55, "range": "0.36 eV, 46% of their mean size (0.12 eV without RPBE)", "signs": "agree"}, "notes": ["SiI3CH3* is taken as it lands from the gas, with no full bond from its Si to the slab. A form with one may be much lower, and may be the one in which it lands on another face."], "run_times": ["a search for a fragment's poses with the learned potential PET-MAD (95 atoms): 514 s on 16 vCPUs (AMD EPYC).", "a search for a step's saddles with the learned potential PET-MAD (95 atoms): 4,096 s on 16 vCPUs (AMD EPYC).", "rev-vdW-DF2 search for a saddle and its ends in our DFT code, with the learned potential PET-MAD choosing the steps (95 atoms): 5,756 s on 16 vCPUs (AMD EPYC).", "rev-vdW-DF2 relaxation of a slab in our DFT code (87 atoms): 36 s on 16 vCPUs (AMD EPYC).", "rev-vdW-DF2 single point on a slab in our DFT code, with a search for lower electronic states, 2 runs (87 atoms): 43 to 578 s each on 16 vCPUs (AMD EPYC).", "r²SCAN+rVV10 single point on a slab in our DFT code, with a search for lower electronic states (87 atoms): 309 s on 16 vCPUs (AMD EPYC).", "optB88-vdW single point on a slab in our DFT code, with a search for lower electronic states (87 atoms): 106 s on 16 vCPUs (AMD EPYC).", "RPBE single point on a slab in our DFT code, with a search for lower electronic states (87 atoms): 67 s on 16 vCPUs (AMD EPYC).", "searches for saddles and their ends with a learned potential, and not DFT (95 atoms): 9 s on one shared H100.", "rev-vdW-DF2 relaxation of a held top in our DFT code, with the learned potential PET-MAD choosing the steps (95 atoms): 507 s on 16 vCPUs (Intel Xeon)."]}